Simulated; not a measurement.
{"formula": "Sr2CaPd4In3", "space_group": "P-4m2", "property": "Bader charges", "method": {"name": "r²SCAN, with Bader's analysis of the density", "program": "our DFT code", "known_error": "In our tests on over 100 crystals, our DFT code's and VASP's mean charges of an element differed by 0.01 e in the median, and by about 0.3 e at most, in perchlorates, where our DFT code's match a calculation with all the electrons."}, "notes": ["Sites are numbered by element in the order of the structure's list, and are given only where an element's atoms differ by 0.05 e or more.", "A Bader charge is not an oxidation state: in a salt it's usually smaller, and in an alloy it also counts how the atoms share the space.", "Our own script averages the atoms' charges, and gives any maximum of the density on a bond between two like atoms of a non-metal or metalloid to those atoms.", "Electrons between the atoms, as in an electride, count as an atom's unless the density has a maximum there."], "values": {"mean_charges_e": {"Sr": 1.42, "Ca": 1.3, "Pd": -1.08, "In": 0.06}, "charges_of_unlike_sites_e": {"Pd1": -0.84, "Pd2": -0.85, "Pd3": -1.31, "In1": -0.2, "In2": 0.18}, "mean_basin_volumes_Å3": {"Sr": 20.9, "Ca": 14.5, "Pd": 28.3, "In": 25.0}}, "structure": {"cell": {"a": 4.695, "c": 11.1}, "sites": [["Sr", "2g", 0, 0.5, 0.2754], ["Ca", "1a", 0, 0, 0], ["Pd", "1c", 0.5, 0.5, 0.5], ["Pd", "1d", 0, 0, 0.5], ["Pd", "2g", 0, 0.5, 0.8569], ["In", "1b", 0.5, 0.5, 0], ["In", "2g", 0, 0.5, 0.6165]], "relaxed_in": "r²SCAN", "starting_structure": "a calculated one from the Alexandria database"}, "ground_state": {"method": "r²SCAN", "program": "our DFT code", "energy_above_hull_meV_per_atom": 55, "magnetic_order": "none"}, "run_times": {"this_property": ["Our DFT code, r²SCAN single point with Bader charges (10 atoms, 384 k-points): 36 s on 4 vCPUs (AMD EPYC)."]}}